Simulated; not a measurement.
{"formula": "Mg2NiNb2O8", "space_group": "C2/c", "property": "relaxed structure and formation energy", "method": {"name": "r²SCAN+U (U = 2.4 eV on Ni)", "program": "dft", "known_error": "On oxides and halides with a U in our tests, it missed measured formation enthalpies by 0.03 eV per atom and volumes by 1% on average. Its competing phases and elements may have used any of our builds. Put on one zero, their energies agreed within 0.13 meV per atom in nine of ten, but about one magnetic run in fifty ended in another state."}, "notes": ["A learned potential took the relaxation's first steps, and DFT finished it. No distortion of lower symmetry was looked for, except any that an order of spins or orbitals brings, so the crystal may be unstable against one.", "The hull is built from a list of measured and predicted phases of these elements, in the same method. Most of those were relaxed by a learned potential and then loosely by DFT, which in a few left the potential's cell as it was.", "The energies of the metals with a U, and of O₂, F₂ and Cl₂, each have a shift that is fitted to measured formation enthalpies.", "A label such as O1 counts that element's sites, in the structure's order.", "The formation energy is relative to hcp Mg, Ni's fitted energy, bcc Nb and O₂'s fitted energy.", "Our list of phases has no other structure of this formula, so none was compared.", "The relaxed crystal is itself among the listed phases, one from the Materials Project.", "In our tests on oxides of divalent Mn or Ni, the gap in r²SCAN with a U was mostly too narrow, by up to 1.8 eV.", "r²SCAN+U can choose the wrong magnetic order, or give one to a crystal that really has none."], "caution": "Some of these results are doubtful; see the notes after them.", "structure": {"cell": {"a": 18.766, "b": 5.921, "c": 5.117, "beta": 90.69}, "sites": [["Mg", "8f", 0.2292, 0.1409, 0.253], ["Ni", "4e", 0, 0.1454, 0.25], ["Nb", "8f", 0.1141, 0.3297, 0.7551], ["O", "8f", 0.0581, 0.121, 0.9155], ["O", "8f", 0.0692, 0.3878, 0.4162], ["O", "8f", 0.1868, 0.3964, 0.0415], ["O", "8f", 0.19, 0.145, 0.6142]], "relaxed_in": "r²SCAN+U (U = 2.4 eV on Ni)", "before_relaxation": {"source": "a calculated one from the Materials Project", "space_group": "C2/c", "cell": {"a": 19.011, "b": 6.003, "c": 5.18, "beta": 90.35}, "sites": [["Mg", "8f", 0.2286, 0.1426, 0.2531], ["Ni", "4e", 0, 0.1461, 0.25], ["Nb", "8f", 0.1145, 0.3296, 0.7567], ["O", "8f", 0.0573, 0.1219, 0.9162], ["O", "8f", 0.0699, 0.3856, 0.4179], ["O", "8f", 0.1872, 0.3942, 0.0407], ["O", "8f", 0.1907, 0.1461, 0.6152]]}}, "values": {"formation_energy_eV_per_atom": -2.78, "energy_above_hull_meV_per_atom": 26, "band_gap_eV": 3.49, "gap_is_direct": false, "least_direct_gap_eV": 3.83, "density_g_per_cm3": 4.92, "volume_Å3_per_atom": 10.93, "magnetic_order": "ferromagnetic", "kind_of_order_is_decided_in_this_method": false, "net_moment_μB_per_formula_unit": 2.0, "dimensions_of_bonding": 3, "is_polar": false, "nearest_neighbours_Å": {"Nb–O": 1.82, "Mg–O": 1.97, "Ni–O": 2.05}, "neighbours": {"Mg": "6 O at 1.97 to 2.38 Å [MgO₆ octahedron, uneven bonds, angles 76 to 110°]", "Ni": "6 O (2 at 2.05, 2 at 2.09 and 2 at 2.11 Å) [NiO₆ octahedron, angles 82 to 94°]", "Nb": "6 O (5 at 1.82 to 2.05 and 1 at 2.39 Å) [NbO₆ octahedron, uneven bonds, angles 74 to 106°]", "O1": "1 Nb at 1.82 Å and 2 Ni at 2.05 and 2.09 Å", "O2": "2 Nb at 1.95 and 2.05 Å and 1 Ni at 2.11 Å", "O3": "3 Mg (1 at 2.02, 1 at 2.21 and 1 at 2.38 Å) and 2 Nb at 2.03 and 2.39 Å", "O4": "1 Nb at 1.94 Å and 3 Mg (1 at 1.97, 1 at 2.00 and 1 at 2.08 Å)"}, "shortest_distances_of_other_pairs_Å": {"Mg–Mg": 2.94, "Mg–Nb": 2.95, "Ni–Ni": 3.08, "Nb–Nb": 3.26, "Ni–Nb": 3.51}, "lowest_mixture_of_other_formulas": [{"formula": "MgNb2O6", "space_group": "Pbcn", "share_of_atoms": 0.538, "formation_energy_eV_per_atom": -3.091, "structure_is_from": "the Materials Project"}, {"formula": "Mg4Nb2O9", "space_group": "P-3c1", "share_of_atoms": 0.256, "formation_energy_eV_per_atom": -3.09, "structure_is_from": "the Materials Project"}, {"formula": "MgNi3O4", "space_group": "Pm-3m", "share_of_atoms": 0.205, "formation_energy_eV_per_atom": -1.7, "structure_is_from": "our own calculations"}], "energy_above_that_mixture_meV_per_atom": 26}, "notes_on_the_results": {"notes": ["Through its 6 O, Mg shares a face with 1 Nb, edges with 6 Mg, and corners with 6 Nb. Through its 6 O, Ni shares edges with 2 Ni, and corners with 8 Nb. Through its 6 O, Nb shares a face with 1 Mg, edges with 2 Nb, and corners with 6 Mg and 4 Ni.", "The magnetic order is undecided, since the lowest states are too close to rank with confidence.", "Occupations of the d shells' natural orbitals, out of 1 for each spin, with U = 2.4 eV on Ni: Ni, majority 1.00 × 3, 0.99 × 2 and minority 1.00 × 2, 0.99, 0.13, 0.12.", "The band gap runs from the top of the valence bands at a point near k = (0.17, 0, 0.3) in the majority spin to the bottom of the conduction bands at Γ in the other. The least direct gap within one spin lies at a point near k = (0.1, 0, 0.31). Here k is in the reciprocal axes of the conventional cell."]}, "run_times": {"relaxation_and_ground_state": ["The learned potential PET-OMat, first guess at the structure, which DFT may not use (26 atoms): 12 s on 4 vCPUs (Intel Xeon).", "r²SCAN+U single point, 12 runs: from 7 s (26 atoms, 25 k-points, light settings) to 1.9 min (52 atoms, 64 k-points, spin-polarised) on 4 vCPUs, summing to 6.0 min.", "r²SCAN+U single point, 2 runs (52 atoms, spin-polarised, light settings): 3 s (18 k-points) and 4 s (24 k-points) on one H100 GPU.", "r²SCAN+U single point, 5 runs (spin-polarised, light settings): from 6 s (26 atoms, 48 k-points) to 29 s (104 atoms, 8 k-points) on 16 vCPUs (AMD EPYC), summing to 77 s.", "r²SCAN+U relaxation (26 atoms, 36 k-points, spin-polarised, 7 steps): 12 s on 16 vCPUs (AMD EPYC).", "r²SCAN+U single point with band energies, 2 runs (26 atoms, 128 k-points, spin-polarised): 4 s (bands at 62 k-points) and 4 s (bands at 54 k-points) on one H100 GPU.", "r²SCAN+U single point with band energies (26 atoms, 128 k-points, bands at 43 k-points, spin-polarised): 3.0 min on 4 vCPUs (Intel Xeon Platinum 8375C).", "Together these used 61 vCPU-minutes and 15 s of an H100."]}}